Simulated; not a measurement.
{"formula": "Sc6As3TeSe2", "space_group": "C2/m", "property": "plasma frequency and Fermi velocity", "method": {"name": "r²SCAN", "program": "The DFT code and BoltzTraP2 26.3.1", "known_error": "In our tests on 28 metals, its plasma frequencies missed the measured ones by 13% in the median and were mostly too high, most of all in the magnets Fe and FeSn, at 1.7 and 2.6 times the measured."}, "notes": ["BoltzTraP2 interpolated the bands from 13720 irreducible k-points. The sums over the Fermi surface are at 300 K, without spin–orbit coupling. The plasma frequency is Drude's, unscreened. All electrons are taken to have one mean free path λ, which isn't calculated. Correlations that make electrons heavier are left out."], "values": {"plasma_frequency_eV": 3.69, "rms_fermi_velocity_1e5_m_per_s": 5.08, "resistivity_times_mean_free_path_1e-16_ohm_m2": 19.2, "lowest_plasma_frequency_eV": 3.04, "highest_plasma_frequency_eV": 4.1, "resistivity_times_mean_free_path_along_best_axis_1e-16_ohm_m2": 16.4, "resistivity_times_mean_free_path_along_worst_axis_1e-16_ohm_m2": 26.8}, "structure": {"cell": {"a": 17.138, "b": 3.906, "c": 7.884, "beta": 103.92}, "sites": [["Sc", "4i", 0.1641, 0, 0.092], ["Sc", "4i", 0.1759, 0, 0.5776], ["Sc", "4i", 0.4976, 0, 0.7731], ["As", "2a", 0, 0, 0], ["As", "4i", 0.3352, 0, 0.668], ["Te", "2c", 0, 0, 0.5], ["Se", "4i", 0.3321, 0, 0.1657]], "relaxed_in": "r²SCAN", "starting_structure": "a calculated one from the Alexandria database"}, "ground_state": {"method": "r²SCAN", "program": "dft", "energy_above_hull_meV_per_atom": 30, "magnetic_order": "none"}, "notes_on_the_results": {"notes": ["The plasma frequency is 4.10 eV at 19° from the normal to the bc plane, 3.86 along b and 3.04 at 19° from c, with a root mean square of 3.69. On their own k-mesh, these sums have 0.43 states per eV and atom at the Fermi level.", "The resistivity times λ is 16.4 × 10⁻¹⁶ Ω m² at 9° from [101], 17.4 along b and 26.8 at 22° from c, with a harmonic mean of 19.2."]}, "run_times": {"this_property": ["r²SCAN single point with band energies, 20 runs (12 atoms, 200 k-points): from 11 s (bands at 86 k-points) to 84 s (bands at 1,715 k-points) on 16 vCPUs (AMD EPYC), summing to 16 min.", "BoltzTraP2, band interpolation and Boltzmann transport, 4 runs (12 atoms, 5 bands): from 6 s (86 irreducible k-points) to 21 s (1,598 irreducible k-points) on 4 vCPUs (Intel Xeon), summing to 42 s.", "BoltzTraP2, band interpolation and Boltzmann transport, 2 runs (12 atoms, 5 bands): 47 s (4,730 irreducible k-points) and 14 min (13,720 irreducible k-points) on 32 vCPUs (AMD EPYC).", "Together these used 12 vCPU-hours."]}}